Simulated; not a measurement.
{"formula": "SrCuScSe2S", "space_group": "Cmcm", "property": "point defect", "of": {"defect": "Co on Sc's site"}, "method": {"name": "r²SCAN supercell at one k-point, searched from several starting structures in PBEsol, corrected for its size, and set against HSE06's band edges", "program": "VASP 6.6.1, with our DFT code for the band edges and the permittivity, and pydefect 0.10.1 for the correction", "known_error": "Twenty-nine levels of Ti to Cu, nearly all in tetrahedral semiconductors, were 0.2 eV from measured ones on average, but both in gaps of over 3.5 eV were 0.8 too high; formation energies were 0.5 eV off for Schottky and Frenkel pairs, nearly all in halides, and a like calculation of neutral oxygen vacancies was 0.8 eV off."}, "notes": ["Charges from +2 to −2 were calculated, in a supercell of 60 atoms whose images lie 9.9 Å apart. There, at one mean-value k-point, away from Γ, VASP relaxed 28 defect structures with PBEsol, and then, with r²SCAN, the best at each charge that the defect held. A relaxation stops, often at its first step in the second functional, once it is predicted to gain under 4 meV more in the first or 8 meV in the second, and that gain is counted. One that runs out of steps may have up to 50 meV left. The size correction (after Kumagai and Oba) uses a static permittivity of 14 to 21 by axis.", "Where Co has a partly filled d or f shell, its levels are less sure, since r²SCAN misplaces such a shell.", "The remaining notes are on the crystal's structure and ground state.", "r²SCAN puts Cu's and Ag's filled d levels too high, so such a compound's gap is typically 0.6 to 1.1 eV too narrow, and can close."], "caution": "Some of these results are doubtful; see the notes after them.", "values": {"host_band_gap_eV": 1.62, "stable_charges": [0, -1], "transition_levels": [{"charges": "0/-1", "above_valence_band_eV": 0.07, "below_conduction_band_eV": 1.54}], "formation_energy_with_fermi_level_at_valence_band_top_eV": {"0": 1.6, "-1": 1.68, "-2": 3.31}, "formation_energy_with_fermi_level_in_mid_gap_eV": 0.87, "growth_for_these_energies": {"favours_the_defect": "most", "chemical_potentials_from_elements_at_0_K_eV": {"Co": -0.15, "Sc": -4.38}, "in_equilibrium_with": ["elemental Cu", "solid SrCuScS₃ from Alexandria", "solid SrSe from the Materials Project", "solid CuCo₂Se₄ (structure by analogy)"]}, "unpaired_electrons": {"0": 0, "-1": 3}}, "structure": {"cell": {"a": 3.935, "b": 13.292, "c": 9.914}, "sites": [["Sr", "4c", 0, 0.2606, 0.25], ["Cu", "4c", 0, 0.5253, 0.25], ["Sc", "4a", 0, 0, 0], ["Se", "8f", 0, 0.3635, 0.5564], ["S", "4c", 0, 0.9319, 0.25]], "relaxed_in": "r²SCAN", "starting_structure": "a calculated one from the Open Quantum Materials Database"}, "ground_state": {"method": "r²SCAN", "program": "our DFT code", "energy_above_hull_meV_per_atom": 0, "magnetic_order": "none"}, "notes_on_the_results": {"notes": ["Aligned by the mean electrostatic potential, HSE06's valence-band top lies 0.49 eV below r²SCAN's, and its conduction-band bottom 0.15 eV above r²SCAN's, whose gap is 0.98 eV with the supercell's settings. Unless it is said below, a deep level stays put while those edges move, so its depth changes by that edge's shift.", "At a charge of 0, it has 2 S at 2.46 Å, 4 Se at 2.54 Å and 4 Cu at 3.24 Å, where Sc had 2 S at 2.64 Å, 4 Se at 2.73 Å and 4 Cu at 3.18 Å. At a charge of −1, with three unpaired electrons and 87% of the atoms' spin on one Co, it has 2 S at 2.63 Å, 4 Se at 2.71 Å and 4 Cu at 3.20 Å, where Sc had 2 S at 2.64 Å, 4 Se at 2.73 Å and 4 Cu at 3.18 Å.", "The level (0/−1) lies inside r²SCAN's own valence band, and would leave the gap if it moved with that edge to HSE06's. An electron that might trap itself beside it wasn't sought. Only the nearest neighbours are listed, so longer bonds may be left out."]}, "run_times": {"this_property": ["Our DFT code, r²SCAN single point (12 atoms, 48 k-points): 14 s on 4 vCPUs (Intel Xeon).", "Our DFT code, HSE06 single point with band energies (12 atoms, 81 k-points, bands at 1 k-point): 94 s on 16 vCPUs (AMD EPYC).", "Our DFT code, r²SCAN single point with band energies (12 atoms, 96 k-points, bands at 4 k-points): 33 s on 4 vCPUs (Intel Xeon).", "Our DFT code, r²SCAN DFPT Γ-point phonons, permittivity and Born charges with their ground state (12 atoms, 96 k-points, further k-points of its own for the field's response): 53 s on 16 vCPUs (AMD EPYC).", "pydefect, finite-size charge corrections, 29 runs: 1 to 3 s each on 4 vCPUs (AMD EPYC), summing to 74 s.", "Its runs, timed or not, include those on the perfect crystal, and any on an element, but not those behind its hull of competing phases."]}}